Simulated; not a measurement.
{"material": "amorphous Zn₅₃Ga₃₈Hf₉ oxide", "nominal_atomic_percent": {"Ga": 16.67, "Hf": 3.95, "O": 56.14, "Zn": 23.25}, "how_its_cells_were_made": "The learned potential PET-MAD-S 1.6 cooled 6 melts of about 99 atoms (starting temperature 2900 to 3200 K) at 64 to 71 K/ps, with its pressure corrected to DFT's, to 45% of their starting temperature, and then to 300 K in a few ps. VASP, in r²SCAN+rVV10 without spin, then relaxed each glass's atoms and volume at 0 K. Springs kept the hot anions from pairing. So fast a quench leaves more disorder than a real glass has, and the composition may really crystallise or unmix.", "cells": 6, "density": {"method": "The volume that VASP's r²SCAN+rVV10 gave after the learned potential's quench.", "known_error": "It was 4% from the measured density (root mean square) in 45 oxide glasses and dense films.", "g_per_cm3": 5.9}, "thermal_conductivity": {"method": "Calculated by the harmonic theory of Allen and Feldman, in r²SCAN+rVV10 without spin, by our plane-wave PAW DFT code. That relaxed each cell's atoms again at its volume, to 0.003 eV/Å, and found its force constants by perturbation theory, at 500 eV and Γ. They were interpolated to 4×4×4 wavevectors, with the long-ranged forces of the Born charges. A mode's diffusivity sums its couplings to the others by the heat flux, and we gave that sum's delta function a Gaussian's standard deviation of 0.95 to 1 meV, which is four spacings of the lower half of the modes. The modes have Bose–Einstein statistics, and the structure is frozen at every temperature. Anharmonicity, the long free paths of sound waves, any electrons' heat and a film's interfaces are left out.", "known_error": "It usually reads low, and it failed its check on films. For about 55 bulk oxide glasses at room temperature, it gave a median 0.8 of the measured value, and 0.65 to 1.1 for eight in ten. About a quarter of those were measured as diffusivities, which we multiplied by our own heat capacities. For 19 oxide and nitride films the median was 0.8 too, but that range was 0.5 to 1.6, and it predicted the changes between one laboratory's films no better than assuming none. In–Zn and In–Ga–Zn oxides read 0.45 to 0.75, and no oxide of Hf or Zr could be checked. Other temperatures are nearly unchecked, and the cold values can be much lower still, as Si₃N₄'s was at 100 K.", "numerical_tests": "In tests on three to fourteen oxide cells each, other k-points, a higher cutoff or HSE06 moved the value at 300 K by under 2%. Twice the atoms moved Al₂O₃'s by 2%, and SiO₂'s by −1 ± 8%. VASP's force constants, with our own sum, agreed within 3% in two cells.", "cautions": ["Some of these results are doubtful; see the notes after them."], "at_300_k_w_per_m_k": 0.786, "its_standard_error_over_the_cells": 0.01, "by_cell_at_300_k_w_per_m_k": {"1": 0.792, "2": 0.812, "3": 0.83, "4": 0.787, "5": 0.759, "6": 0.736}, "thermal_diffusivity_at_300_k_mm2_per_s": 0.296, "by_temperature_w_per_m_k": {"100 K": 0.455, "150 K": 0.59, "200 K": 0.681, "250 K": 0.743, "300 K": 0.786, "400 K": 0.839, "500 K": 0.868, "600 K": 0.885}, "notes_on_the_results": {"cautions": ["In cell 3, the Bragg reflections are near or over our limit for a glass, so there may be some crystalline order."]}}, "minimum_thermal_conductivity": {"method": "Cahill and Pohl's formula, for comparison, with the speeds of sound from Voigt's averages of VASP's r²SCAN+rVV10 elastic constants. For those a learned potential proposed how the ions follow a strain.", "known_error": "For about 75 oxides and nitrides, the value at 300 K was a median 1.0 times the measured one, and 0.7 to 1.6 for eight in ten. Such cells' Young's moduli average about a fifth under the measured ones, so the speeds are probably a tenth low.", "longitudinal_and_transverse_speeds_km_per_s": [5.04, 2.54], "at_300_k_w_per_m_k": 0.95, "at_high_temperature_w_per_m_k": 1.1}, "thermodynamics": {"method": "Our harmonic sums over the same r²SCAN+rVV10 modes of our DFT code, at constant volume.", "known_error": "They weren't checked against measurements. They leave out anharmonicity, expansion, the glass transition and the configurational entropy.", "heat_capacity_j_per_g_k": {"100 K": 0.206, "150 K": 0.295, "200 K": 0.363, "250 K": 0.413, "300 K": 0.45, "400 K": 0.497, "500 K": 0.524, "600 K": 0.539}, "vibrational_entropy_at_300_k_j_per_k_and_mole_of_atoms": 21.7, "zero_point_energy_mev_per_atom": 63.9}, "vibrations": {"method": "Our sums over the same harmonic r²SCAN+rVV10 modes and Allen–Feldman diffusivities of our DFT code, with the cells pooled. A participation ratio is 1 where all atoms share a mode's energy equally.", "known_error": "They weren't checked against measurements. In four cells of various glasses, VASP's wavenumbers agreed within about 5 cm⁻¹ (root mean square). So small a cell describes the lowest band poorly, and overstates a localised mode's participation ratio.", "columns": ["per cent of the modes", "their mean diffusivity in mm²/s", "per cent of the conductivity at 300 K", "their mean participation ratio at Γ", "per cent of the infrared intensity at Γ, by the Born charges of every cell"], "by_wavenumber_per_cm": {"0 to 50": [1.8, 0.85, 6.6, 0.19, 0.1], "50 to 100": [9.6, 0.433, 18.0, 0.31, 1.1], "100 to 150": [12.4, 0.372, 19.5, 0.35, 1.9], "150 to 200": [10.0, 0.349, 14.3, 0.39, 3.4], "200 to 250": [8.5, 0.307, 10.3, 0.41, 5.0], "250 to 300": [7.8, 0.243, 7.2, 0.39, 6.8], "300 to 350": [6.5, 0.202, 4.7, 0.33, 9.6], "350 to 400": [5.4, 0.175, 3.2, 0.24, 9.3], "400 to 450": [5.1, 0.19, 3.0, 0.21, 14.3], "450 to 500": [5.3, 0.193, 3.0, 0.21, 12.3], "500 to 550": [5.9, 0.198, 3.1, 0.22, 10.9], "550 to 600": [5.6, 0.185, 2.5, 0.21, 8.4], "600 to 650": [5.2, 0.192, 2.2, 0.21, 7.0], "650 to 700": [4.5, 0.168, 1.5, 0.17, 4.8], "700 to 750": [3.5, 0.139, 0.8, 0.12, 2.8], "750 to 800": [2.0, 0.052, 0.2, 0.06, 1.4], "800 to 850": [0.7, 0.025, 0.0, 0.04, 0.6], "850 to 900": [0.2, 0.012, 0.0, 0.01, 0.2]}}, "dielectric_response": {"method": "Perturbation theory in r²SCAN+rVV10 by our DFT code, on a shifted 2×2×2 mesh, with the ions' part from the harmonic modes at Γ. One soft mode can dominate that part in a cell, so these are medians over every cell.", "known_error": "These weren't themselves checked against measurements. In 356 oxide cells both constants were a median 2% above those of a method in VASP, whose static constant erred by about 25% against measured oxides. That one was 1.6 to 1.8 times too high for five of nine films with much La or Zr, and only 0.4 to 0.6 of the four highest measured constants, those of Nb₂O₅, SrTa₂O₆, LaLuO₃ and a bismuth borate.", "electronic_dielectric_constant": 3.87, "static_dielectric_constant": 13.2, "mean_born_charges_e": {"Ga": 2.9, "Hf": 4.79, "O": -2.08, "Zn": 2.12}}, "run_times": ["r²SCAN+rVV10 relaxation, perturbation theory with a field and Allen–Feldman sums in our DFT code, 6 runs (96 to 105 atoms): 549 to 700 s each on 16 vCPUs (AMD EPYC)."]}